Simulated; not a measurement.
{"formula": "Eu(BH4)3", "space_group": "Fm-3c", "property": "Mössbauer parameters", "of": {"nucleus": "151Eu"}, "method": {"name": "r²SCAN", "program": "dft", "known_error": "In our tests its isomer shifts missed 26 measured ones by 1.3 mm/s on average, of a range of 14."}, "notes": ["The parameters are for atoms at rest. Velocities are for the γ ray of 21.54 keV. The coupling is eQVzz, for the ground level's tabulated quadrupole moment Q of +903 mb (Stone, IAEA, INDC(NDS)-0833, 2021).", "The isomer shift is against EuF₃, from the density at the nucleus by a straight line that is fitted to the measured shifts of 26 sites. It spreads the shifts of Eu(II) about half as widely again as they are measured. For Eu(III) it has held only in oxides and a fluoride. Beside Cl and Br, r²SCAN left that ion partly divalent, and its shift 4 mm/s too low. We haven't compared this nucleus's calculated couplings with measured ones.", "Spin–orbit coupling is left out, which can move the gradients at and beside Eu. In our tests it moved some heavy elements' by next to nothing, and Bi's in Bi₂Se₃ by over half.", "The gradients are those of the magnetic state, whose order, uneven filling of the orbitals or slight distortion can give a site a gradient or an asymmetry that the structure's symmetry forbids.", "The remaining notes are on the crystal's structure and ground state.", "r²SCAN puts Eu's filled 4f levels too high, which narrows the gap of a compound of divalent Eu or closes it, and its volume can be 5% too small. It also binds trivalent Eu too weakly, by about 0.6 eV for each Eu atom beyond its usual error, in our test against measurement.", "Beside the open 4f shell of trivalent Ce, Eu or Yb, the gap in r²SCAN usually opens at the 4f levels, and was 4 to 8 times too narrow in our tests on five oxides.", "r²SCAN can choose the wrong magnetic order, or give one to a crystal that really has none."], "caution": "The crystal's structure or ground state is in some doubt; see the notes after the results.", "values": {"sites": {"Eu": {"isomer_shift_mm_per_s": 0.1, "quadrupole_coupling_mm_per_s": null}}}, "structure": {"cell": {"a": 11.223}, "sites": [["Eu", "8b", 0, 0, 0], ["B", "24c", 0.25, 0, 0], ["H", "96i", 0, 0.0909, 0.1895]], "relaxed_in": "r²SCAN", "starting_structure": "a guess, made by putting other elements into another crystal's structure, and relaxing or resizing it with learned potentials"}, "ground_state": {"method": "r²SCAN", "program": "dft", "energy_above_hull_meV_per_atom": 77, "magnetic_order": "antiferromagnetic"}, "notes_on_the_results": {"notes": ["At Eu the calculation gives a quadrupole coupling eQVzz of −3.89 mm/s, from Vzz = −3.09 along ⟨111⟩ and η = 0, with Vzz in 10²¹ V/m².", "No quadrupole coupling is given as a value, since the f shell isn't half full, and this calculation can't be relied on for which of its orbitals are filled.", "No hyperfine field is given, since in our tests at Eu and Gd its contact part was 3 to 8 times the whole measured field.", "The structure's symmetry would allow no gradient at Eu, but the magnetic order, or a distortion too slight to be shown, breaks that symmetry.", "The remaining notes are on the crystal's structure and ground state.", "Its Eu has a moment of about 6 μB, which marks it as trivalent, or nearly so. The real trivalent ion has no moment in its ground state, since its orbital moment, which is left out here, cancels its spin. r²SCAN also puts its one empty majority-spin 4f level at or just above the Fermi level, which closes any real gap or makes it far too narrow.", "A distortion to a lower symmetry strains the crystal by up to 1.0% and shifts atoms by up to 0.06 Å, which is averaged out in the structure that is given."]}, "run_times": {"this_property": ["r²SCAN single point with electric field gradients (64 atoms, 64 k-points, spin-polarised): 2.4 min on 16 vCPUs (Intel Xeon)."]}}